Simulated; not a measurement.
{"material": "monolayer HfS₂ on Al(110)", "family": "contacts to monolayer semiconductors", "design": {"channel": "HfS2", "contact": "Al", "face": "(110)"}, "system": "monolayer HfS₂ on Al(110)", "channel": "HfS₂", "contact": "Al", "contact_structure": "fcc", "contact_face": "(110)", "method": "One unstrained sheet on a slab of the contact, relaxed in r²SCAN+rVV10 by our DFT code, with 0.1 eV of Gaussian smearing, from a structure that the learned potential PET-MAD had chosen and relaxed. The Fermi level and the electrostatic potential are from r²SCAN+rVV10 single points in our DFT code. The work of separation is from r²SCAN+rVV10 single points on the whole and its two parts, in our DFT code. The free sheet's HSE06 band edges, from our DFT code, with corrections for spin–orbit coupling and the k-mesh from r²SCAN+rVV10 in VASP 6.6.1 (our patched build), are placed by the electrostatic potential at the sheet's innermost atoms. The values are the cells' weighted mean. The sheet can shift the work function even of this contact's underside, so that is taken from a single point on each bare slab, with the contact's atoms left in place, in r²SCAN+rVV10 in our DFT code. The change in the vacuum level is counted from that bare underside too, so it includes any change that the sheet makes by moving the contact's top atoms.", "check_against_measurements": {"summary": "Against published spectra of 18 monolayers on clean conductors (such as those of Bruix et al.), hole barriers were 0.20 eV off (root mean square, and 0.64 at worst), and the change from one channel to another 0.13 eV off, while three monolayer transistors' electron barriers (Xing et al. and Liu et al.) were 0.16 to 0.63 eV under the calculated ones. The change from one contact to another is much less sure: in those spectra it was 0.23 eV off, no better than predicting no change (0.20), and in devices, mostly of thicker flakes that were calculated as one sheet, it was 0.34 eV off against 0.42, a gain that rests on one laboratory's series, with only 5 of 14 large calculated changes measured at half their size or more. One more measured contact gave no result, as its relaxation didn't settle. A later comparison, with one spectrum each of MoSSe, WSSe, PtTe₂, phosphorene, arsenene and PbI₂ (such as that of Sakano et al.), was worse: their hole barriers were 0.38 eV off (0.73 for phosphorene), and a change of channel 0.41 eV, against 0.73 for predicting none. Beyond those, only the dichalcogenides of Mo and W, PtSe₂, InSe and GaSe were compared. The other properties, the metallic compounds and most of the other contacts weren't.", "properties": {"electron barrier": {"bar": "missed, with an error of 0.23 eV in a change of contact in spectra, against 0.20 for predicting no change, though it met the bar in devices and, over all the spectra, for a change of channel", "least_change_taken_as_resolved": "0.45 eV"}, "hole barrier": {"bar": "missed, with an error of 0.23 eV in a change of contact in spectra, against 0.20 for predicting no change, though it met the bar in devices and, over all the spectra, for a change of channel", "least_change_taken_as_resolved": "0.45 eV"}}, "failed": {"a barrier's change between two contacts, against spectra": "an error in a change of 0.23 eV, against a bar of 0.40 and 0.20 for predicting no change, though it beat that against devices"}}, "limits": "This is an ideal, clean and static contact to an undoped sheet, unlike a metal that is evaporated straight onto one. The free sheet's edges are moved rigidly, which leaves out the contact's screening of the gap and the mixing of their states. Barriers read from transistors can be far lower. Only pure Fe, Co and Ni have spin, and no charge density wave is looked for, though a contact's free top layer can relax into one. A thin slab's work function and the change in its vacuum level swing with its thickness, and the sheet can settle differently on each slab. Here the two slabs' changes are 0.07 eV apart (1.8% of the work function).", "caution": "Some of these results are doubtful; see the notes after them.", "definitions": "The electron barrier is the sheet's conduction edge less the Fermi level, and the hole barrier the Fermi level less its valence edge. The spacing is between the two facing planes of atoms. The work of separation parts the two without letting either relax.", "free_sheet": {"structure": "1T", "lattice_A": [3.633, 3.633], "ionisation_energy_eV": 6.946, "electron_affinity_eV": 4.893}, "values": {"electron_barrier_eV": null, "hole_barrier_eV": null, "work_function_of_slab_underside_eV": 4.022, "vacuum_level_change_on_adding_sheet_eV": 1.021, "rigid_work_of_separation_J_per_m2": 0.737, "spacing_between_outer_planes_A": 2.392}, "cells": [{"contact_thickness": "6 planes", "contact_strains": [0.0359, -0.019], "area_A2": 91.46, "weight": 0.5, "values": {"electron_barrier_eV": null, "hole_barrier_eV": null, "work_function_of_slab_underside_eV": 3.97, "vacuum_level_change_on_adding_sheet_eV": 1.056, "rigid_work_of_separation_J_per_m2": 0.787, "spacing_between_outer_planes_A": 2.377}, "largest_force_eV_per_A": 0.03, "structure_from_learned_potential": {"cell_A": [[-1.817, 9.439, 0.0], [-9.083, -3.146, 0.0], [0.0, 0.0, 26.282]], "symbols": ["Hf", "S", "S", "Hf", "S", "S", "Hf", "S", "S", "Hf", "S", "S", "Hf", "S", "S", "Hf", "S", "S", "Hf", "S", "S", "Hf", "S", "S", "Al", "Al", "Al", "Al", "Al", "Al", "Al", "Al", "Al", "Al", "Al", "Al", "Al", "Al", "Al", "Al", "Al", "Al", "Al", "Al", "Al", "Al", "Al", "Al", "Al", "Al", "Al", "Al", "Al", "Al", "Al", "Al", "Al", "Al", "Al", "Al", "Al", "Al", "Al", "Al", "Al", "Al", "Al", "Al", "Al", "Al", "Al", "Al"], "positions_A": [[-9.472, 7.672, 17.851], [-9.499, 9.78, 19.246], [-7.649, 8.673, 16.311], [-11.347, 10.819, 17.849], [-11.318, 12.906, 19.278], [-9.504, 11.849, 16.363], [-5.844, 7.646, 17.828], [-5.847, 9.743, 19.259], [-4.034, 8.699, 16.363], [-7.646, 10.761, 17.828], [-7.687, 12.894, 19.2], [-5.85, 11.778, 16.293], [-9.539, 13.985, 17.844], [-9.487, 16.051, 19.27], [-7.746, 14.963, 16.297], [-2.254, 7.688, 17.891], [-2.223, 9.793, 19.282], [-0.476, 8.745, 16.337], [-4.033, 10.783, 17.818], [-4.086, 12.904, 19.211], [-2.182, 11.902, 16.325], [-5.895, 13.932, 17.761], [-5.879, 15.988, 19.244], [-4.044, 15.06, 16.328], [-4.66, -1.385, 13.931], [-8.5, -0.496, 13.951], [0.118, -0.158, 13.916], [-3.938, 1.291, 13.871], [-7.729, 2.372, 13.962], [-3.19, 3.935, 13.761], [-6.951, 5.244, 13.943], [-2.412, 6.578, 13.903], [-4.736, 5.978, 12.649], [-6.809, -2.347, 12.639], [-9.214, 4.278, 12.663], [-2.273, -0.781, 12.743], [-6.238, 0.46, 12.662], [-1.618, 1.907, 12.64], [-5.522, 3.215, 12.64], [-0.851, 4.665, 12.637], [-3.179, 3.933, 11.101], [-7.039, 5.113, 11.101], [-7.721, 2.36, 11.101], [-2.498, 6.686, 11.101], [-4.542, -1.573, 11.101], [0.0, 0.0, 11.101], [-3.86, 1.18, 11.101], [-8.402, -0.393, 11.101], [-1.59, 1.966, 9.784], [-5.45, 3.146, 9.784], [-6.131, 0.393, 9.784], [-0.908, 4.72, 9.784], [-4.769, 5.9, 9.784], [-9.31, 4.326, 9.784], [-2.271, -0.787, 9.784], [-6.812, -2.36, 9.784], [0.0, 0.0, 8.282], [-3.86, 1.18, 8.282], [-4.542, -1.573, 8.282], [-8.402, -0.393, 8.282], [-3.179, 3.933, 8.282], [-7.721, 2.36, 8.282], [-2.498, 6.686, 8.282], [-7.039, 5.113, 8.282], [-9.31, 4.326, 7.0], [-2.271, -0.787, 7.0], [-4.769, 5.9, 7.0], [-6.812, -2.36, 7.0], [-1.59, 1.966, 7.0], [-6.131, 0.393, 7.0], [-0.908, 4.72, 7.0], [-5.45, 3.146, 7.0]]}, "structure_after_dft": {"cell_A": [[-1.817, 9.439, 0.0], [-9.083, -3.146, 0.0], [0.0, 0.0, 26.282]], "symbols": ["Hf", "S", "S", "Hf", "S", "S", "Hf", "S", "S", "Hf", "S", "S", "Hf", "S", "S", "Hf", "S", "S", "Hf", "S", "S", "Hf", "S", "S", "Al", "Al", "Al", "Al", "Al", "Al", "Al", "Al", "Al", "Al", "Al", "Al", "Al", "Al", "Al", "Al", "Al", "Al", "Al", "Al", "Al", "Al", "Al", "Al", "Al", "Al", "Al", "Al", "Al", "Al", "Al", "Al", "Al", "Al", "Al", "Al", "Al", "Al", "Al", "Al", "Al", "Al", "Al", "Al", "Al", "Al", "Al", "Al"], "positions_A": [[-9.482, 7.659, 17.852], [-9.5, 9.778, 19.242], [-7.663, 8.67, 16.299], [-11.332, 10.814, 17.841], [-11.31, 12.9, 19.26], [-9.496, 11.847, 16.334], [-5.847, 7.647, 17.816], [-5.85, 9.742, 19.257], [-4.032, 8.695, 16.349], [-7.655, 10.752, 17.827], [-7.677, 12.892, 19.187], [-5.853, 11.754, 16.265], [-9.52, 13.975, 17.838], [-9.488, 16.047, 19.256], [-7.746, 14.97, 16.268], [-2.253, 7.694, 17.891], [-2.232, 9.789, 19.285], [-0.482, 8.742, 16.328], [-4.043, 10.769, 17.813], [-4.086, 12.908, 19.178], [-2.178, 11.891, 16.303], [-5.892, 13.937, 17.735], [-5.884, 15.984, 19.228], [-4.036, 15.069, 16.304], [-4.648, -1.399, 13.95], [-8.486, -0.458, 13.972], [0.106, -0.151, 13.953], [-3.907, 1.299, 13.927], [-7.716, 2.376, 13.961], [-3.174, 3.938, 13.767], [-6.96, 5.212, 13.952], [-2.429, 6.573, 13.955], [-4.742, 5.959, 12.629], [-6.813, -2.35, 12.636], [-9.255, 4.289, 12.641], [-2.266, -0.79, 12.689], [-6.188, 0.45, 12.63], [-1.599, 1.916, 12.623], [-5.487, 3.197, 12.615], [-0.866, 4.692, 12.61], [-3.179, 3.933, 11.115], [-7.039, 5.113, 11.115], [-7.721, 2.36, 11.115], [-2.498, 6.686, 11.115], [-4.542, -1.573, 11.115], [0.0, 0.0, 11.115], [-3.86, 1.18, 11.115], [-8.402, -0.393, 11.115], [-1.59, 1.966, 9.78], [-5.45, 3.146, 9.78], [-6.131, 0.393, 9.78], [-0.908, 4.72, 9.78], [-4.769, 5.9, 9.78], [-9.31, 4.326, 9.78], [-2.271, -0.787, 9.78], [-6.812, -2.36, 9.78], [0.0, 0.0, 8.302], [-3.86, 1.18, 8.302], [-4.542, -1.573, 8.302], [-8.402, -0.393, 8.302], [-3.179, 3.933, 8.302], [-7.721, 2.36, 8.302], [-2.498, 6.686, 8.302], [-7.039, 5.113, 8.302], [-9.31, 4.326, 7.011], [-2.271, -0.787, 7.011], [-4.769, 5.9, 7.011], [-6.812, -2.36, 7.011], [-1.59, 1.966, 7.011], [-6.131, 0.393, 7.011], [-0.908, 4.72, 7.011], [-5.45, 3.146, 7.011]]}}, {"contact_thickness": "7 planes", "contact_strains": [0.0359, -0.019], "area_A2": 91.46, "weight": 0.5, "values": {"electron_barrier_eV": null, "hole_barrier_eV": null, "work_function_of_slab_underside_eV": 4.074, "vacuum_level_change_on_adding_sheet_eV": 0.985, "rigid_work_of_separation_J_per_m2": 0.688, "spacing_between_outer_planes_A": 2.407}, "largest_force_eV_per_A": 0.029, "structure_from_learned_potential": {"cell_A": [[-1.817, 9.439, 0.0], [-9.083, -3.146, 0.0], [0.0, 0.0, 27.717]], "symbols": ["Hf", "S", "S", "Hf", "S", "S", "Hf", "S", "S", "Hf", "S", "S", "Hf", "S", "S", "Hf", "S", "S", "Hf", "S", "S", "Hf", "S", "S", "Al", "Al", "Al", "Al", "Al", "Al", "Al", "Al", "Al", "Al", "Al", "Al", "Al", "Al", "Al", "Al", "Al", "Al", "Al", "Al", "Al", "Al", "Al", "Al", "Al", "Al", "Al", "Al", "Al", "Al", "Al", "Al", "Al", "Al", "Al", "Al", "Al", "Al", "Al", "Al", "Al", "Al", "Al", "Al", "Al", "Al", "Al", "Al", "Al", "Al", "Al", "Al", "Al", "Al", "Al", "Al"], "positions_A": [[-10.169, 4.924, 19.284], [-10.194, 7.032, 20.68], [-8.348, 5.923, 17.743], [-12.039, 8.071, 19.28], [-12.012, 10.158, 20.711], [-10.198, 9.099, 17.791], [-6.541, 4.895, 19.257], [-6.543, 6.991, 20.688], [-4.727, 5.949, 17.797], [-8.342, 8.011, 19.258], [-8.381, 10.144, 20.63], [-6.544, 9.026, 17.724], [-10.234, 11.233, 19.274], [-10.183, 13.3, 20.7], [-8.441, 12.211, 17.727], [-2.95, 4.939, 19.327], [-2.918, 7.044, 20.717], [-1.172, 5.996, 17.771], [-4.728, 8.034, 19.251], [-4.78, 10.156, 20.642], [-2.877, 9.153, 17.758], [-6.59, 11.181, 19.191], [-6.576, 13.236, 20.675], [-4.738, 12.313, 17.761], [-4.61, -1.468, 15.315], [-8.408, -0.386, 15.385], [-0.095, -0.103, 15.38], [-3.872, 1.182, 15.208], [-7.634, 2.491, 15.371], [-3.104, 3.828, 15.344], [-7.146, 5.3, 15.364], [-2.377, 6.526, 15.364], [-4.763, 5.904, 14.141], [-6.903, -2.3, 14.073], [-9.306, 4.337, 14.058], [-2.296, -0.841, 14.055], [-6.191, 0.453, 14.056], [-1.544, 1.92, 14.053], [-5.421, 3.218, 14.057], [-0.824, 4.671, 14.081], [-3.179, 3.933, 12.552], [-7.039, 5.113, 12.552], [-7.721, 2.36, 12.552], [-2.498, 6.686, 12.552], [-4.542, -1.573, 12.552], [0.0, 0.0, 12.552], [-3.86, 1.18, 12.552], [-8.402, -0.393, 12.552], [-1.59, 1.966, 11.165], [-5.45, 3.146, 11.165], [-6.131, 0.393, 11.165], [-0.908, 4.72, 11.165], [-4.769, 5.9, 11.165], [-9.31, 4.326, 11.165], [-2.271, -0.787, 11.165], [-6.812, -2.36, 11.165], [0.0, 0.0, 9.77], [-3.86, 1.18, 9.77], [-4.542, -1.573, 9.77], [-8.402, -0.393, 9.77], [-3.179, 3.933, 9.77], [-7.721, 2.36, 9.77], [-2.498, 6.686, 9.77], [-7.039, 5.113, 9.77], [-9.31, 4.326, 8.306], [-2.271, -0.787, 8.306], [-4.769, 5.9, 8.306], [-6.812, -2.36, 8.306], [-1.59, 1.966, 8.306], [-6.131, 0.393, 8.306], [-0.908, 4.72, 8.306], [-5.45, 3.146, 8.306], [-7.721, 2.36, 7.0], [-2.498, 6.686, 7.0], [-3.179, 3.933, 7.0], [-7.039, 5.113, 7.0], [0.0, 0.0, 7.0], [-4.542, -1.573, 7.0], [-8.402, -0.393, 7.0], [-3.86, 1.18, 7.0]]}, "structure_after_dft": {"cell_A": [[-1.817, 9.439, 0.0], [-9.083, -3.146, 0.0], [0.0, 0.0, 27.717]], "symbols": ["Hf", "S", "S", "Hf", "S", "S", "Hf", "S", "S", "Hf", "S", "S", "Hf", "S", "S", "Hf", "S", "S", "Hf", "S", "S", "Hf", "S", "S", "Al", "Al", "Al", "Al", "Al", "Al", "Al", "Al", "Al", "Al", "Al", "Al", "Al", "Al", "Al", "Al", "Al", "Al", "Al", "Al", "Al", "Al", "Al", "Al", "Al", "Al", "Al", "Al", "Al", "Al", "Al", "Al", "Al", "Al", "Al", "Al", "Al", "Al", "Al", "Al", "Al", "Al", "Al", "Al", "Al", "Al", "Al", "Al", "Al", "Al", "Al", "Al", "Al", "Al", "Al", "Al"], "positions_A": [[-10.171, 4.916, 19.316], [-10.196, 7.028, 20.708], [-8.357, 5.926, 17.765], [-12.026, 8.054, 19.295], [-12.007, 10.142, 20.725], [-10.197, 9.1, 17.793], [-6.539, 4.906, 19.278], [-6.54, 6.996, 20.71], [-4.72, 5.949, 17.818], [-8.349, 8.002, 19.278], [-8.377, 10.137, 20.653], [-6.546, 9.021, 17.726], [-10.222, 11.218, 19.308], [-10.174, 13.298, 20.717], [-8.448, 12.217, 17.743], [-2.945, 4.944, 19.362], [-2.926, 7.04, 20.748], [-1.178, 5.99, 17.804], [-4.725, 8.034, 19.263], [-4.78, 10.155, 20.65], [-2.864, 9.142, 17.763], [-6.588, 11.176, 19.206], [-6.579, 13.235, 20.69], [-4.737, 12.314, 17.774], [-4.588, -1.477, 15.358], [-8.401, -0.381, 15.397], [-0.08, -0.064, 15.408], [-3.854, 1.172, 15.205], [-7.641, 2.452, 15.388], [-3.111, 3.825, 15.398], [-7.132, 5.27, 15.386], [-2.408, 6.55, 15.393], [-4.762, 5.893, 14.095], [-6.865, -2.309, 14.056], [-9.314, 4.341, 14.067], [-2.28, -0.842, 14.054], [-6.161, 0.426, 14.042], [-1.556, 1.943, 14.043], [-5.423, 3.203, 14.063], [-0.858, 4.685, 14.067], [-3.179, 3.933, 12.545], [-7.039, 5.113, 12.545], [-7.721, 2.36, 12.545], [-2.498, 6.686, 12.545], [-4.542, -1.573, 12.545], [0.0, 0.0, 12.545], [-3.86, 1.18, 12.545], [-8.402, -0.393, 12.545], [-1.59, 1.966, 11.152], [-5.45, 3.146, 11.152], [-6.131, 0.393, 11.152], [-0.908, 4.72, 11.152], [-4.769, 5.9, 11.152], [-9.31, 4.326, 11.152], [-2.271, -0.787, 11.152], [-6.812, -2.36, 11.152], [0.0, 0.0, 9.757], [-3.86, 1.18, 9.757], [-4.542, -1.573, 9.757], [-8.402, -0.393, 9.757], [-3.179, 3.933, 9.757], [-7.721, 2.36, 9.757], [-2.498, 6.686, 9.757], [-7.039, 5.113, 9.757], [-9.31, 4.326, 8.294], [-2.271, -0.787, 8.294], [-4.769, 5.9, 8.294], [-6.812, -2.36, 8.294], [-1.59, 1.966, 8.294], [-6.131, 0.393, 8.294], [-0.908, 4.72, 8.294], [-5.45, 3.146, 8.294], [-7.721, 2.36, 6.974], [-2.498, 6.686, 6.974], [-3.179, 3.933, 6.974], [-7.039, 5.113, 6.974], [0.0, 0.0, 6.974], [-4.542, -1.573, 6.974], [-8.402, -0.393, 6.974], [-3.86, 1.18, 6.974]]}}], "notes_on_the_results": {"why_null": "Values of electron_barrier_eV and hole_barrier_eV that aren't known to be sound are left out.", "notes": ["some of the sheet's atoms lie about a bond's length from the contact's, so mixed states may lie in its gap"]}, "run_times": ["starting structure from the learned potential PET-MAD, 2 runs (72 to 80 atoms): 42 to 57 s each on 16 vCPUs (AMD EPYC).", "r²SCAN+rVV10 relaxation in our DFT code, 2 runs (72 to 80 atoms): 75 to 142 s each on 16 vCPUs (AMD EPYC, Intel Xeon).", "r²SCAN+rVV10 single point in our DFT code, 2 runs (72 to 80 atoms): 58 to 72 s each on 60 vCPUs (AMD EPYC).", "r²SCAN+rVV10 single points on the whole and its two parts in our DFT code, 2 runs (72 to 80 atoms): 138 to 145 s each on 16 vCPUs (AMD EPYC).", "single point in r²SCAN+rVV10, in our DFT code, 2 runs (48 to 56 atoms): 19 to 24 s each on 16 vCPUs (AMD EPYC)."]}